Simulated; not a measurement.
{"formula": "HfNiGa2", "space_group": "I4mm", "property": "relaxed structure and formation energy", "method": {"name": "r²SCAN", "program": "dft", "known_error": "On alloys and other crystals with few anions or none in our tests, it missed measured formation enthalpies by 0.05 eV per atom and volumes by 1.5% on average. Its competing phases and elements may have used any of our builds. Put on one zero, their energies agreed within 0.13 meV per atom in nine of ten, but about one magnetic run in fifty ended in another state."}, "notes": ["A learned potential took the relaxation's first steps, and DFT finished it. No distortion of lower symmetry was looked for, except any that an order of spins or orbitals brings, so the crystal may be unstable against one.", "The values with spin–orbit coupling rest on a further run, with no atom moved. All the others leave it out.", "The hull is built from a list of measured and predicted phases of these elements, in the same method. Most of those were relaxed by a learned potential and then loosely by DFT, which in a few left the potential's cell as it was.", "In our tests the cohesive energies of 22 transition metals missed by 0.4 eV per atom on average, and a compound carries its elements' errors in proportion.", "The states at the Fermi level are averaged over about 0.1 eV.", "A label such as Hf1 counts that element's sites, in the structure's order.", "The formation energy is relative to hcp Hf, ferromagnetic fcc Ni and α-Ga.", "Our list of phases has no other structure of this formula, so none was compared."], "values": {"formation_energy_eV_per_atom": -0.576, "energy_above_hull_meV_per_atom": 0, "cohesive_energy_eV_per_atom": 4.75, "band_gap_eV": 0.0, "states_at_fermi_level_per_eV_per_atom": 0.34, "unenhanced_sommerfeld_coefficient_mJ_per_K2_per_mol_of_atoms": 0.79, "density_g_per_cm3": 10.45, "volume_Å3_per_atom": 14.96, "magnetic_order": "none", "formation_energy_with_spin_orbit_eV_per_atom": -0.575, "band_gap_with_spin_orbit_eV": 0.0, "states_at_fermi_level_with_spin_orbit_per_eV_per_atom": 0.34, "dimensions_of_bonding": 3, "is_polar": true, "nearest_neighbours_Å": {"Ni–Ga": 2.41, "Hf–Ni": 2.65, "Hf–Ga": 2.79}, "neighbours": {"Hf1": "8 Ga (4 at 2.90 and 4 at 2.92 Å), 4 Ni at 2.91 Å and 5 Hf (1 at 3.52 and 4 at 3.53 Å)", "Hf2": "4 Ni at 2.65 Å, 8 Ga (4 at 2.89 and 4 at 3.02 Å) and 1 Hf at 3.52 Å", "Hf3": "4 Ni (1 at 2.67, 2 at 2.77 and 1 at 2.80 Å), 10 Ga at 2.82 to 3.31 Å and 3 Hf (2 at 3.63 and 1 at 3.65 Å)", "Hf4": "5 Ni at 2.79 to 3.41 Å, 9 Ga at 2.79 to 3.10 Å and 3 Hf (1 at 3.53 and 2 at 3.63 Å)", "Ni1": "8 Ga (2 at 2.45, 2 at 2.49 and 4 at 2.50 Å) and 2 Hf at 3.18 Å", "Ni2": "5 Ga (2 at 2.44, 2 at 2.50 and 1 at 2.58 Å) and 5 Hf at 2.67 to 2.91 Å", "Ni3": "6 Ga at 2.41 to 2.60 Å and 4 Hf (1 at 2.65, 2 at 2.77 and 1 at 2.99 Å)", "Ga1": "3 Ni (2 at 2.48 and 1 at 2.58 Å), 2 Ga at 2.77 Å and 6 Hf at 2.79 to 3.08 Å", "Ga2": "3 Ni (2 at 2.44 and 1 at 2.60 Å), 5 Ga (2 at 2.72, 1 at 2.98 and 2 at 3.12 Å) and 5 Hf at 2.84 to 3.10 Å", "Ga3": "3 Ni (1 at 2.41, 1 at 2.45 and 1 at 2.49 Å), 6 Ga at 2.64 to 2.98 Å and 2 Hf at 2.98 Å", "Ga4": "3 Ni (2 at 2.50 and 1 at 2.52 Å), 4 Ga (3 at 2.64 to 2.77 and 1 at 3.12 Å) and 4 Hf at 2.80 to 2.83 Å"}, "shortest_distances_of_other_pairs_Å": {"Ni–Ni": 3.52}, "lowest_mixture_of_other_formulas": [{"formula": "HfNiGa", "space_group": "P-62m", "share_of_atoms": 0.375, "formation_energy_eV_per_atom": -0.672, "structure_is_from": "the Materials Project"}, {"formula": "Hf2Ga3", "space_group": "Fdd2", "share_of_atoms": 0.312, "formation_energy_eV_per_atom": -0.561, "structure_is_from": "the Materials Project"}, {"formula": "Ni2Ga3", "space_group": "P-3m1", "share_of_atoms": 0.312, "formation_energy_eV_per_atom": -0.426, "structure_is_from": "the Materials Project"}], "energy_above_that_mixture_meV_per_atom": -15}, "measured": ["Measured at an unlisted temperature: a = 12.240 Å and c = 8.093 Å (Zeitschrift für Naturforschung B 58, 16, 2003; COD 7222491). The relaxed volume is 1.3% smaller. In the measured cell, the relaxed fractional coordinates put every atom within 0.06 Å of its measured place.", "Measured: volume 15.16 Å³/atom (diffraction)."], "structure": {"cell": {"a": 12.2, "c": 8.041}, "sites": [["Hf", "2a", 0, 0, 0], ["Hf", "2a", 0, 0, 0.4375], ["Hf", "8c", 0.203, 0.203, 0.5671], ["Hf", "8d", 0.2865, 0, 0.0591], ["Ni", "4b", 0, 0.5, 0.332], ["Ni", "8c", 0.1624, 0.1624, 0.9043], ["Ni", "8d", 0.2168, 0, 0.4154], ["Ga", "8c", 0.1334, 0.1334, 0.2195], ["Ga", "8d", 0.1579, 0, 0.7266], ["Ga", "8d", 0.3824, 0, 0.5791], ["Ga", "16e", 0.1416, 0.3517, 0.3153]], "relaxed_in": "r²SCAN", "before_relaxation": {"source": "a measured one from the Crystallography Open Database", "space_group": "I4mm", "cell": {"a": 12.24, "c": 8.093}, "sites": [["Hf", "2a", 0, 0, 0], ["Hf", "2a", 0, 0, 0.4499], ["Hf", "8c", 0.2038, 0.2038, 0.5732], ["Hf", "8d", 0.2871, 0, 0.0646], ["Ni", "4b", 0, 0.5, 0.3375], ["Ni", "8c", 0.1616, 0.1616, 0.9121], ["Ni", "8d", 0.2154, 0, 0.422], ["Ga", "8c", 0.1329, 0.1329, 0.2258], ["Ga", "8d", 0.1609, 0, 0.7328], ["Ga", "8d", 0.3825, 0, 0.5857], ["Ga", "16e", 0.1415, 0.3519, 0.3216]]}}, "notes_on_the_results": {"notes": ["The relaxed crystal is itself among the listed phases, one from the Materials Project, and the Materials Project or the COD lists a sample in its space group.", "No lower state came from starting with parallel spins."]}, "run_times": {"relaxation_and_ground_state": ["The learned potential PET-OMat, first guess at the structure, which DFT may not use (40 atoms): 10 s on 4 vCPUs (AMD EPYC).", "r²SCAN single point, 4 runs (40 atoms): from 29 s (48 k-points, spin-polarised, light settings) to 71 s (160 k-points) on 16 vCPUs (AMD EPYC), summing to 3.6 min.", "r²SCAN single point (40 atoms, 48 k-points, light settings): 56 s on 4 vCPUs (Intel Xeon).", "r²SCAN relaxation (40 atoms, 81 k-points, 6 steps): 99 s on 16 vCPUs (Intel Xeon).", "r²SCAN single point with band energies (40 atoms, 96 k-points, bands at 50 k-points): 81 s on 16 vCPUs (AMD EPYC).", "r²SCAN single point with density of states (40 atoms, 45 k-points, 360-point k-mesh for the density of states): 57 s on 16 vCPUs (AMD EPYC).", "r²SCAN+SOC single point with density of states (40 atoms, 45 k-points, 360-point k-mesh for the density of states): 5.4 min on 16 vCPUs (AMD EPYC).", "Together these used 3.5 vCPU-hours."]}}